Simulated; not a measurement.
{"formula": "Ba2LaTaO6", "space_group": "P2_1/c", "property": "lattice thermal conductivity", "of": {"temperature_K": 300}, "method": {"name": "the phonons' Boltzmann equation with three-phonon, four-phonon and isotope scattering, and wave-like tunnelling between branches, on forces from r²SCAN", "program": "The DFT code, phono3py 4.13 and FourPhonon 1.3, with our own scripts for the force constants", "known_error": "In our tests near 300 K, some in PBEsol, crystals that were too anharmonic for this method or had imaginary modes came out at 0.3 to 4 times the measured value."}, "notes": ["The crystal is taken as perfectly ordered, and any mixing of its elements on one kind of site, as in a solid solution, would usually lower the conductivity, and greatly if their masses differ widely.", "An element's sites are numbered in the order in which the structure lists them.", "Wavevectors q are in the reciprocal axes of the conventional cell.", "The values leave out spin–orbit coupling.", "The remaining notes are on the crystal's structure and ground state.", "In a wide-gap oxide of Ti, V, Nb, Ta, Mo or W, the gap in r²SCAN is typically 0 to 15% below the measured edge of absorption, by our tests."], "caution": "Some of these results are doubtful; see the notes after them.", "structure": {"cell": {"a": 6.165, "b": 6.097, "c": 10.537, "beta": 125.15}, "sites": [["Ba", "4e", 0.2585, 0.0067, 0.752], ["La", "2a", 0, 0, 0], ["Ta", "2d", 0.5, 0, 0.5], ["O", "4e", 0.2029, 0.0045, 0.2737], ["O", "4e", 0.3053, 0.7222, 0.0387], ["O", "4e", 0.3227, 0.2395, 0.5391]], "relaxed_in": "r²SCAN", "starting_structure": "a calculated one from the Materials Project"}, "values": {"conductivity_W_per_m_K": null}, "ground_state": {"method": "r²SCAN", "program": "dft", "energy_above_hull_meV_per_atom": 0, "magnetic_order": "none"}, "notes_on_the_results": {"notes": ["The conductivity isn't settled, since at 300 K the calculated widths of its phonons are on average 8.2% of their frequencies, and we trust this perturbation theory only up to 8%. The fitted force constants give no imaginary phonon.", "The solution itself came to 1.08 W/(m K), as a mean over directions. That and the figures below may be far off, and count as no values. In our tests, crystals that were too anharmonic mostly came out at 0.4 to 0.9 times their measured conductivities, but CuI at 4 times. The force constants were fitted to the forces in 70 randomly displaced supercells, with Born charges found by perturbation theory with r²SCAN.", "By direction, the solution came to 1.11 W/(m K) along a, 1.09 along b and 1.06 along c, and its principal values are 1.04, 1.09 and 1.11. The lowest lies along the normal to a and b.", "The heat capacity is 2.17 MJ/(m³ K). In displacements as large as classical thermal motion's, the cubic forces are 16% of the harmonic ones. The strongest bonds set that figure, which says little of a loosely held atom. Over all the modes, most of which carry little heat, the phonons' widths are on average 8.2% of their frequencies. Four-phonon collisions make 24% of the scattering of those that carry the heat.", "Half of the heat is carried by phonons below 94 cm⁻¹, and nine tenths below 352, in a spectrum that reaches 781 and whose widest gap runs from 683 to 758. Half is carried by free paths of over 1.1 nm, in modes that hold 8.5% of the heat capacity. Half is carried by phonons that are faster than 1.7 km/s, and half by those that live longer than 0.75 ps. These medians follow whichever modes still carry the heat, so more scattering can raise them.", "By frequency, in steps of 50 cm⁻¹ from zero, the shares of the heat are 27, 25, 18, 6, 2, 6, 5, 5 and 1%, with 5% above 450. By branch, counted from the lowest at each wavevector, the first 6 carry 10, 11, 5, 13, 1 and 1%, and the other 54 together 60%.", "These are the 8 modes with the largest shares of the heat on this mesh of 315 wavevectors, each with its number of equivalent wavevectors, its frequency, speed and lifetime, and their joint share: branch 4 at q = (0, 0, 1/5), ×2, 43 cm⁻¹, 5.1 km/s, 6.8 ps, 4.9%; branch 4 at q = (0, 1/9, 0), ×2, 32 cm⁻¹, 5.0 km/s, 2.7 ps, 1.4%; branch 2 at q = (1/7, 1/9, −1/5), ×4, 27 cm⁻¹, 2.7 km/s, 3.9 ps, 1.3%; branch 4 at q = (1/7, 0, −1/5), ×2, 45 cm⁻¹, 5.2 km/s, 1.6 ps, 1.2%; branch 4 at q = (1/7, 1/9, −1/5), ×4, 51 cm⁻¹, 4.3 km/s, 1.1 ps, 0.9%; branch 4 at q = (1/7, 0, 0), ×2, 50 cm⁻¹, 4.7 km/s, 1.3 ps, 0.8%; branch 1 at q = (0, 1/9, 0), ×2, 12 cm⁻¹, 2.2 km/s, 7.2 ps, 0.7%; branch 7 at q = (0, 0, 2/5), ×2, 76 cm⁻¹, 3.1 km/s, 4.0 ps, 0.7%. The modes nearest Γ also stand for the longer waves that the mesh misses, so their shares, and those of the lowest frequencies, depend on the mesh. The four-phonon rates are sampled at random, so the lifetime and share of a mode that is scattered mostly that way can be far off.", "It would be 21% higher without four-phonon scattering, the same with one isotope of each element, and 1% lower by relaxation times, which treat every collision as resisting the flow. Tunnelling between modes gives 46% of it, or 0.49 W/(m K), which is left out of the shares of the heat above. Our own correction for the longest sound waves, which phono3py's mesh samples poorly, gives 4% of the conductivity. In grains of 100 nm, whose walls scatter every phonon, it is 1.05 W/(m K), or 97% as much. That includes 0.49 W/(m K) of tunnelling, which was calculated again with the walls' scattering added to the modes' widths. Of the heat in those grains, tunnelling aside, half is carried below 98 cm⁻¹ and nine tenths below 354, and the lowest three branches carry 25%. With tunnelling, the conductivity within such a grain is 1.09 W/(m K) along a, 1.07 along b and 1.03 along c. Tunnelling isn't calculated again for the mean values without four-phonon scattering and with one isotope of each element, but is held at 0.49 W/(m K).", "By the fitted force constants, the lowest optical mode at Γ is 19 cm⁻¹, with 56% of its kinetic energy on Ba and 44% on O (21% on O2 and 20% on O3); and the lowest mode of the waves that double the cell, at q = (0, 0, 1/2), is 10 cm⁻¹, moving the atoms mostly along b, with 52% of its kinetic energy on Ba and 31% on O (15% on O2 and 14% on O3). Under 40 cm⁻¹ the fit can be off by tens of cm⁻¹, and can hide a weak instability. A mode can be low because its atoms are heavy, so these shares needn't show which atom is held most loosely.", "At 300 K its phonons are strongly damped. Heat then also shifts their frequencies, which is left out, and can change the value by a third or more.", "In its harmonic spectrum, by frozen waves, a mode at Γ or on the zone's boundary is too soft, beside the calculation's noise, to be sure of its frequency or that it's real."]}, "run_times": {"this_property": ["Drawing of randomly displaced supercells: 2 s on 4 vCPUs (Intel Xeon).", "r²SCAN single point, 52 runs: from 8 s (100 atoms, 2 k-points) to 32 s (100 atoms, 6 k-points) on 16 vCPUs (AMD EPYC), summing to 14 min.", "r²SCAN single point, 22 runs: from 19 s to 36 s (both of those: 60 atoms, 4 k-points) on 4 vCPUs (AMD EPYC), summing to 11 min.", "r²SCAN DFPT permittivity and Born charges with their ground state (20 atoms, 36 k-points, further k-points of its own for the field's response): 27 s on 16 vCPUs (AMD EPYC).", "phono3py and FourPhonon, phonon Boltzmann transport with three-phonon scattering and randomly sampled four-phonon processes, after a fit of force constants to given forces (20 atoms, 315 three-phonon q-points): 5.7 min on 16 vCPUs (AMD EPYC).", "Together these used 6.1 vCPU-hours."]}}